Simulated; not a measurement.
{"formula": "Hf3Co7Ni2", "space_group": "R-3m", "property": "relaxed structure and formation energy", "method": {"name": "r²SCAN", "program": "dft", "known_error": "On magnetic metals in our tests, it missed measured formation enthalpies by 0.08 eV per atom and volumes by 2% on average. Its competing phases and elements may have used any of our builds. Put on one zero, their energies agreed within 0.13 meV per atom in nine of ten, but about one magnetic run in fifty ended in another state."}, "notes": ["A learned potential took the relaxation's first steps, and DFT finished it. No distortion of lower symmetry was looked for, except any that an order of spins or orbitals brings, so the crystal may be unstable against one.", "The values with spin–orbit coupling rest on a further run, with no atom moved and the spins started along c. All the others leave it out.", "The hull is built from a list of measured and predicted phases of these elements, in the same method. Most of those were relaxed by a learned potential and then loosely by DFT, which in a few left the potential's cell as it was.", "In our tests the cohesive energies of 22 transition metals missed by 0.4 eV per atom on average, and a compound carries its elements' errors in proportion.", "The states at the Fermi level are averaged over about 0.1 eV.", "A label such as Hf1 counts that element's sites, in the structure's order.", "The formation energy is relative to hcp Hf, ferromagnetic fcc Co (lower in r²SCAN than its usual form) and ferromagnetic fcc Ni.", "Our list of phases has no other structure of this formula, so none was compared.", "r²SCAN puts the magnetic metals Cr, Fe and Co too low in energy beside many of their compounds, so one that has been made can seem unstable, most of all where that element is among its competing phases. In our tests, the formation energies of CoSb, Co₂P, Zr₂Co, HfCo₂, FeGe, FeSi and Cr₃Si lay about 0.1 to 0.2 eV per atom above measured ones, but those of Pt's alloys with Cr or Fe (CrPt₃, FePt, FePt₃ and Fe₃Pt) lay about as far below.", "r²SCAN can give a metal moments that are too large, or that the real one lacks, and can choose the wrong order."], "values": {"formation_energy_eV_per_atom": -0.249, "energy_above_hull_meV_per_atom": 49, "cohesive_energy_eV_per_atom": 5.37, "band_gap_eV": 0.0, "states_at_fermi_level_per_eV_per_atom": 0.55, "unenhanced_sommerfeld_coefficient_mJ_per_K2_per_mol_of_atoms": 1.29, "density_g_per_cm3": 11.29, "volume_Å3_per_atom": 13.06, "magnetic_order": "ferromagnetic", "kind_of_order_is_decided_in_this_method": true, "net_moment_μB_per_formula_unit": 8.71, "formation_energy_with_spin_orbit_eV_per_atom": -0.252, "band_gap_with_spin_orbit_eV": 0.0, "states_at_fermi_level_with_spin_orbit_per_eV_per_atom": 0.57, "dimensions_of_bonding": 3, "is_polar": false, "nearest_neighbours_Å": {"Co–Co": 2.35, "Co–Ni": 2.42, "Hf–Co": 2.72, "Hf–Ni": 2.72}, "neighbours": {"Hf1": "6 Ni at 2.72 Å, 12 Co at 3.09 Å and 2 Hf at 3.35 Å", "Hf2": "12 Co (6 at 2.72, 3 at 2.81 and 3 at 3.09 Å) and 4 Hf (3 at 3.07 and 1 at 3.35 Å)", "Co1": "6 Co at 2.47 Å and 6 Hf at 2.81 Å [icosahedron]", "Co2": "5 Co (2 at 2.35, 2 at 2.36 and 1 at 2.47 Å), 2 Ni at 2.42 Å and 5 Hf (2 at 2.72 and 3 at 3.09 Å) [icosahedron]", "Ni": "6 Co at 2.42 Å, 3 Hf at 2.72 Å and 3 Ni at 2.72 Å"}, "lowest_mixture_of_other_formulas": [{"formula": "Hf6Co23", "space_group": "Fm-3m", "share_of_atoms": 0.663, "formation_energy_eV_per_atom": -0.211, "structure_is_from": "the Materials Project"}, {"formula": "HfNi3", "space_group": "R-3m", "share_of_atoms": 0.222, "formation_energy_eV_per_atom": -0.498, "structure_is_from": "the Materials Project"}, {"formula": "HfCo", "space_group": "Pm-3m", "share_of_atoms": 0.114, "formation_energy_eV_per_atom": -0.412, "structure_is_from": "the Materials Project"}], "energy_above_that_mixture_meV_per_atom": 49}, "structure": {"cell": {"a": 4.716, "c": 24.407}, "sites": [["Hf", "3a", 0, 0, 0], ["Hf", "6c", 0, 0, 0.1374], ["Co", "3b", 0, 0, 0.5], ["Co", "18h", 0.1664, 0.8336, 0.2512], ["Ni", "6c", 0, 0, 0.3333]], "relaxed_in": "r²SCAN", "before_relaxation": {"source": "a calculated one from the Alexandria database", "space_group": "R-3m", "cell": {"a": 4.774, "c": 23.905}, "sites": [["Hf", "3a", 0, 0, 0], ["Hf", "6c", 0, 0, 0.1386], ["Co", "3b", 0, 0, 0.5], ["Co", "18h", 0.1651, 0.8349, 0.2497], ["Ni", "6c", 0, 0, 0.3342]]}}, "notes_on_the_results": {"notes": ["The relaxed crystal is itself among the listed phases, one from Alexandria."]}, "run_times": {"relaxation_and_ground_state": ["The learned potential PET-OMat, first guess at the structure, which DFT may not use (12 atoms): 9 s on 4 vCPUs (AMD EPYC).", "r²SCAN single point, 6 runs (12 atoms): from 10 s (242 k-points, light settings) to 51 s (256 k-points, spin-polarised, light settings) on 4 vCPUs, summing to 2.8 min.", "r²SCAN single point, 10 runs (spin-polarised): from 11 s (24 atoms, 121 k-points, light settings) to 2.9 min (24 atoms, 128 k-points, light settings) on 16 vCPUs (AMD EPYC), summing to 7.0 min.", "r²SCAN relaxation, 3 runs (spin-polarised): from 21 s (12 atoms, 256 k-points, 8 steps) to 2.7 min (24 atoms, 128 k-points, 11 steps) on 16 vCPUs (AMD EPYC), summing to 4.0 min.", "r²SCAN single point with band energies (12 atoms, 578 k-points, bands at 154 k-points, spin-polarised): 37 s on 16 vCPUs (AMD EPYC).", "r²SCAN single point with density of states (12 atoms, 108 k-points, 864-point k-mesh for the density of states, spin-polarised): 15 s on 16 vCPUs (AMD EPYC).", "r²SCAN+SOC single point with density of states (12 atoms, 108 k-points, 864-point k-mesh for the density of states): 43 s on 16 vCPUs (AMD EPYC).", "Together these used 3.5 vCPU-hours."]}}